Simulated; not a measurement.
{"step": "SiBrI* → SiI* + Br*", "face": "TaSi₂(10-12)", "about": "Part of a network of reactions for the thermal atomic layer deposition of TaSi2 on itself. The slab was cut from the crystal at rev-vdW-DF2's lattice (a = 4.800, c = 6.586 Å), and is 7.6 Å thick, with its lowest 52% of atoms held and Si outermost. In rev-vdW-DF2 it had the lowest surface energy of 24 endings of 6 low-index faces that aren't polar, each in its smallest cell, at chemical potentials midway between those of the film's equilibria with its two neighbouring solids. In rev-vdW-DF2's tests of this slab with Cl, CO and an adatom, a finer k-mesh than the energies' moved an energy of adsorption by up to 0.009 eV (0.6%), a wider cell (where the site was the same) by 0.01 eV (0.7%), and more held layers by 0.06 eV (3.8%), where the percentages are of those energies' mean size.", "method": "Plane-wave PAW DFT in our DFT code. rev-vdW-DF2 made the structures and vibrations, from starts that learned potentials proposed, and r²SCAN+rVV10, optB88-vdW and RPBE are single points on those structures. optB88-vdW is close kin to rev-vdW-DF2, so their agreement shows little, and RPBE has no dispersion, so it binds large fragments too weakly. A star marks what is adsorbed. Each fragment is alone in its cell on a clean face, where a film that grows is crowded and rough. Energies are electronic, with no zero-point energy unless they say so. The slab is Ta27Si60, with its lowest 45 atoms held, in a cell of 1.53 nm² by 25 Å, with a dipole correction. Its k-mesh is 2×2 shifted for structures and 3×3 shifted for energies, which are extrapolated from a Gaussian smearing of 0.2 eV. Each energy had a search for lower electronic states. rev-vdW-DF2's also tested for a magnet, and the other methods have spin only where it found one. Wavenumbers are with the slab held still, so by the reduced mass the stretch of a bond to one of its atoms is too low, by up to about half where that atom is much the lighter. Reactants and products are each at their lowest found, and apart, from runs that aren't among those timed here. Atoms count as bonded within 1.22 times the sum of their covalent radii plus 0.1 Å, and hollows of different stacking aren't told apart.", "search": "The learned potential PET-MAD began 18 scans and 40 guesses with the bonds half made, and refined the lowest, which it also tried at 24 other places. Another learned potential climbed from 32 copies of the lowest tops. DFT tried 3 of the lowest paths, and a lower one may exist. Moves between sites and conformers are taken to be faster than the step. One calculator jumped between all these structures, which is the likely cause of any warning on its trajectory's energy.", "known_errors": ["Against 15 barriers of small molecules on Ru, Rh, Ir and NiAl, derived from measurements (three are those of functionals that match molecular beams, one of them RPBE), the mean absolute error was 0.41 eV (46% of the mean size) in rev-vdW-DF2, 0.50 (55%) in r²SCAN+rVV10, 0.35 (39%) in optB88-vdW and 0.16 (18%) in RPBE. On average rev-vdW-DF2 put the 7 from the gas 0.56 eV (77%) too low, the 5 splittings on the surface 0.29 eV (31%) too low and the 3 recombinations 0.28 eV (22%) too high. In rev-vdW-DF2, 29 differences between them of over 0.2 eV (0.87 on average) were 58% off, and 86% had the right sign. So rev-vdW-DF2 missed our pass mark (0.2 eV and 25%, with differences under 50% off and 85% right in sign). RPBE met it. Trends between faces are barely tested. No measured case had a halogen, a precursor or a large ligand, or was on Mo or a silicide.", "A random 162 steps were searched again on PET-MAD alone, about three times as hard and from another seed. In rev-vdW-DF2 its top was over 0.1 eV lower (about 14% of a typical barrier) in 24, and that much higher in 11. Only 10 of the lower ones were converged saddles that lead to the products, and those were at most 0.5 eV lower.", "As a test of the program alone, VASP made r²SCAN+rVV10 single points on the same structures for 1099 steps of smaller fragments without spin. Its barriers differed from our DFT code's by a mean 0.004 eV (0.6% of their mean size), and by at most 0.03."], "outcome": "The top is a saddle that was converged on DFT's forces, with a negative curvature along its mode. DFT relaxations from its two sides gave the structures before and after it. Those could stop at 0.05 eV/Å, so either may be a shelf and no true minimum.", "top_above_the_reactants_eV": {"rev-vdW-DF2": 0.19, "r²SCAN+rVV10": 0.22, "optB88-vdW": 0.17, "RPBE": 0.21, "range": "0.05 eV, 25% of their mean size (0.05 eV without RPBE)"}, "reaction_energy_eV": {"rev-vdW-DF2": -0.83, "r²SCAN+rVV10": -0.94, "optB88-vdW": -0.77, "RPBE": -0.76, "range": "0.18 eV, 22% of their mean size (0.17 eV without RPBE)", "signs": "agree"}, "rates": {"about": "By transition-state theory, at kT/h over the highest in free energy of the top and the two sides, with no tunnelling, diffusion or count of equivalent paths. Where two fragments meet, a constant is per site, and is to be multiplied by both coverages. The adsorbate's atoms vibrate harmonically on a rigid slab, with imaginary modes and those under 50 cm⁻¹ raised to that, which understates the entropy of what is loosely bound.", "°C": [200, 300, 400], "forward": {"rev-vdW-DF2_zero_point_change_to_the_top_eV": -0.01, "rev-vdW-DF2_prefactor_over_the_top_at_300_°C_per_s": "3.0e+12", "log10_rate_constant_per_s": {"rev-vdW-DF2": [10.6, 10.9, 11.2], "r²SCAN+rVV10": [10.2, 10.6, 10.9], "optB88-vdW": [10.7, 11.0, 11.3], "RPBE": [10.3, 10.7, 11.0], "range": [0.5, 0.4, 0.4], "range_without_RPBE": [0.5, 0.4, 0.4]}}, "backward": {"rev-vdW-DF2_zero_point_change_to_the_top_eV": -0.02, "rev-vdW-DF2_prefactor_over_the_top_at_300_°C_per_s": "7.7e+12", "log10_rate_constant_per_s": {"rev-vdW-DF2": [2.2, 4.1, 5.4], "r²SCAN+rVV10": [0.7, 2.8, 4.3], "optB88-vdW": [3.0, 4.7, 6.0], "RPBE": [2.7, 4.5, 5.7], "range": [2.3, 1.9, 1.7], "range_without_RPBE": [2.3, 1.9, 1.7]}}}, "in_rev-vdW-DF2": {"apart": {"SiBrI*": "Si to 1 Si and 1 Ta; I to 1 Ta", "Br*": "Br to 1 Si and 1 Ta", "SiI*": "Si to 2 Si and 2 Ta"}, "along_the_path": {"before": {"eV_against_the_top_on_the_structures_mesh": -0.1, "parting_Br1–Si2_Å": 2.41, "bonded": "Br to 1 Ta; Si to 1 Si and 1 Ta"}, "top": {"eV_against_the_top_on_the_structures_mesh": 0.0, "parting_Br1–Si2_Å": 2.83, "bonded": "Br to 1 Si and 1 Ta; Si to 2 Si and 1 Ta"}, "after": {"eV_against_the_top_on_the_structures_mesh": -0.44, "parting_Br1–Si2_Å": 4.01, "bonded": "Br to 1 Si and 1 Ta; Si to 2 Si and 1 Ta"}}, "at_the_top": {"bonds_to_the_slab_Å": {"Br1–Ta(s)": [2.75], "Br1–Si(s)": [2.77], "Si2–Si(s)": [2.41, 2.88], "Si2–Ta(s)": [2.5]}, "own_bonds_Å": {"Br1–Si2": 2.83, "Si2–I3": 2.47}, "bader_charge_e": -0.51, "bader_charges_e": {"Br1": -0.49, "Si2": 0.38, "I3": -0.4}, "work_function_eV": {"clean": 4.94, "with_it": 4.88}, "d_band_centre_of_the_bonded_atoms_when_clean_eV": 0.62, "largest_move_of_a_slab_atom_Å": 0.17, "wavenumbers_cm-1": "97i 19 23 60 70 111 135 191 428", "structure_Å": "Br1 0.00 0.00 1.80; Si2 0.04 2.76 1.22; I3 -0.32 3.91 3.38; Ta(s) 1.02 -0.25 -0.74; Si(s) -1.29 -1.50 -0.12; Ta(s) -0.37 2.67 -1.25; Si(s) 0.47 5.11 -0.39; Si(s) 2.04 2.14 0.05"}}, "run_times": ["a search for a fragment's poses with the learned potential PET-MAD (90 atoms): 568 s on 16 vCPUs (Intel Xeon).", "a search for a step's saddles with the learned potential PET-MAD (90 atoms): 1,056 s on 16 vCPUs (AMD EPYC).", "rev-vdW-DF2 search for a saddle and its ends in our DFT code, with the learned potential PET-MAD choosing the steps, 2 runs (90 atoms): 626 to 708 s each on 16 vCPUs (AMD EPYC, Intel Xeon).", "rev-vdW-DF2 relaxation of a slab in our DFT code (87 atoms): 36 s on 16 vCPUs (AMD EPYC).", "rev-vdW-DF2 single point on a slab in our DFT code, with a search for lower electronic states, 3 runs (87 to 90 atoms): 24 to 328 s each on 16 vCPUs (AMD EPYC).", "r²SCAN+rVV10 single point on a slab in our DFT code, with a search for lower electronic states, 2 runs (87 to 90 atoms): 135 to 254 s each on 16 vCPUs (AMD EPYC, Intel Xeon).", "optB88-vdW single point on a slab in our DFT code, with a search for lower electronic states, 2 runs (87 to 90 atoms): 43 to 71 s each on 16 vCPUs (AMD EPYC).", "RPBE single point on a slab in our DFT code, with a search for lower electronic states, 2 runs (87 to 90 atoms): 48 to 51 s each on 16 vCPUs (AMD EPYC).", "searches for saddles and their ends with a learned potential, and not DFT (90 atoms): 16 s on one shared H100.", "rev-vdW-DF2 force constants of an adsorbate by finite differences in our DFT code (90 atoms): 468 s on 16 vCPUs (AMD EPYC)."]}